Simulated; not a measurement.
{"formula": "YZrS3", "space_group": "Pnma", "property": "band gap", "method": {"name": "HSE06, without phonons or spin–orbit coupling", "program": "dft", "known_error": "We have no test on such magnets, and in our tests on 44 magnetic insulators of 3d metals HSE06 missed the measured gap by 0.7 eV on average."}, "notes": ["Whether the gap is direct is judged in the zone of the magnetic cell, which is twice as large as the crystal's primitive cell and folds its bands.", "The remaining notes are on the crystal's structure and ground state.", "r²SCAN can give a metal moments that are too large, or that the real one lacks, and can choose the wrong order."], "structure": {"cell": {"a": 7.034, "b": 3.725, "c": 15.3}, "sites": [["Y", "4c", 0.1211, 0.25, 0.1941], ["Zr", "4c", 0.2611, 0.25, 0.9546], ["S", "4c", 0.1703, 0.25, 0.7845], ["S", "4c", 0.3821, 0.25, 0.5622], ["S", "4c", 0.5031, 0.25, 0.0969]], "relaxed_in": "r²SCAN", "starting_structure": "a calculated one from the Alexandria database"}, "values": {"band_gap_eV": 0.17, "gap_type": "indirect", "least_direct_gap_eV": 0.43, "sizes_of_the_largest_moments_within_atomic_spheres_μB": {"Zr": 0.35}}, "ground_state": {"method": "r²SCAN", "program": "dft", "energy_above_hull_meV_per_atom": 57, "band_gap_eV": 0.0, "magnetic_order": "antiferromagnetic"}, "run_times": {"this_property": ["HSE06 single point with band energies, 4 runs (40 atoms, 10 k-points, spin-polarised): from 1.8 min to 3.1 min (both of those: bands at 7 k-points) on 32 vCPUs (AMD EPYC), summing to 9.0 min."]}}